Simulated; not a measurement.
{"formula": "K2Ti4O9", "space_group": "C2/m", "property": "elastic stiffness", "method": {"name": "r²SCAN, from the stresses under strains of about 1% with the atoms relaxed, at 0 K", "program": "dft", "known_error": "In our tests of r²SCAN on semiconductors and insulators without moments, the bulk modulus was typically 6% from the measured one (167 crystals), and the shear modulus 4%, mostly too high (57)."}, "notes": ["The constants are the independent ones, in Voigt's notation, with x along a and y in the plane of a and b.", "The first three moduli are a polycrystal's, as Hill's means of Reuss's and Voigt's bounds, and they give the sound speeds and the Debye temperature. The hydrostatic bulk modulus is a single crystal's, in the limit of zero pressure. The minimum conductivity is Cahill's estimate of what vibrations alone would carry in the same solid fully disordered, at high temperature, and isn't the crystal's.", "An elastically stable crystal can still have unstable vibrations.", "The remaining notes are on the crystal's structure and ground state.", "In a wide-gap oxide of Ti, V, Nb, Ta, Mo or W, the gap in r²SCAN is typically 0 to 15% below the measured edge of absorption, by our tests."], "caution": "Some of these results are doubtful; see the notes after them.", "values": {"bulk_modulus_GPa": 78.0, "shear_modulus_GPa": 37.9, "young_modulus_GPa": 97.9, "poisson_ratio": 0.29, "elastically_stable": true, "elastic_constants_GPa": {"C11": 74.3, "C12": 48.0, "C13": 54.2, "C22": 223, "C23": 64.2, "C33": 154, "C44": 59.9, "C55": 42.8, "C66": 25.1, "C15": 4.2, "C25": 3.5, "C35": -32.5, "C46": -7.9}, "density_g_per_cm3": 3.44, "hydrostatic_bulk_modulus_GPa": 68.8, "bulk_modulus_bounds_GPa": [68.8, 87.2], "shear_modulus_bounds_GPa": [31.2, 44.6], "universal_anisotropy_index": 2.4, "bulk_over_shear_modulus": 2.06, "young_moduli_along_x_y_z_GPa": [46.8, 182, 80.6], "linear_compressibilities_along_x_y_z_per_TPa": [10.9, 1.53, 2.09], "longitudinal_sound_speed_km_per_s": 6.11, "transverse_sound_speed_km_per_s": 3.32, "mean_sound_speed_km_per_s": 3.7, "debye_temperature_K": 465, "minimum_lattice_thermal_conductivity_W_per_m_K": 1.3}, "structure": {"cell": {"a": 18.35, "b": 3.772, "c": 12.035, "beta": 106.77}, "sites": [["K", "4i", 0.0227, 0, 0.329], ["K", "4i", 0.0834, 0, 0.0826], ["Ti", "4i", 0.2537, 0, 0.834], ["Ti", "4i", 0.2971, 0, 0.6042], ["Ti", "4i", 0.3395, 0, 0.3767], ["Ti", "4i", 0.3788, 0, 0.1389], ["O", "4i", 0.1499, 0, 0.8562], ["O", "4i", 0.1913, 0, 0.6407], ["O", "4i", 0.23, 0, 0.4215], ["O", "4i", 0.2681, 0, 0.2007], ["O", "4i", 0.3175, 0, 0.9734], ["O", "4i", 0.3384, 0, 0.7579], ["O", "4i", 0.3783, 0, 0.5395], ["O", "4i", 0.417, 0, 0.318], ["O", "4i", 0.4678, 0, 0.12]], "relaxed_in": "r²SCAN", "starting_structure": "a calculated one from the Materials Project"}, "ground_state": {"method": "r²SCAN", "program": "dft", "energy_above_hull_meV_per_atom": 0, "magnetic_order": "none"}, "notes_on_the_results": {"notes": ["The crystal is so anisotropic that its polycrystal's shear modulus, and what follows from that, is only a rough guide."]}, "run_times": {"this_property": ["r²SCAN relaxation in a fixed cell for the elastic constants, 9 runs (30 atoms, 60 k-points): from 63 s (5 steps) to 2.9 min (6 steps) on 4 vCPUs (Intel Xeon), summing to 17 min."]}}